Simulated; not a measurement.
{"formula": "K2BaRhO4", "space_group": "I-4m2", "property": "Bader charges", "method": {"name": "r²SCAN, with Bader's analysis of the density", "program": "our DFT code", "known_error": "In our tests on over 100 crystals, our DFT code's and VASP's mean charges of an element differed by 0.01 e in the median, and by about 0.3 e at most, in perchlorates, where our DFT code's match a calculation with all the electrons."}, "notes": ["A Bader charge is not an oxidation state: in a salt it's usually smaller, and in an alloy it also counts how the atoms share the space.", "Our own script averages the atoms' charges, and gives any maximum of the density on a bond between two like atoms of a non-metal or metalloid to those atoms.", "The remaining notes are on the crystal's structure and ground state.", "r²SCAN can choose the wrong magnetic order, or give one to a crystal that really has none."], "caution": "The crystal's structure or ground state is in some doubt; see the notes after the results.", "values": {"mean_charges_e": {"K": 0.82, "Ba": 1.58, "Rh": 1.28, "O": -1.13}, "mean_basin_volumes_Å3": {"K": 18.0, "Ba": 24.1, "Rh": 17.8, "O": 15.3}}, "structure": {"cell": {"a": 6.308, "c": 6.986}, "sites": [["K", "2a", 0, 0, 0], ["K", "2c", 0, 0.5, 0.25], ["Ba", "2b", 0, 0, 0.5], ["Rh", "2d", 0, 0.5, 0.75], ["O", "8h", 0.2871, 0.7871, 0.25]], "relaxed_in": "r²SCAN", "starting_structure": "a calculated one from the Alexandria database"}, "ground_state": {"method": "r²SCAN", "program": "our DFT code", "energy_above_hull_meV_per_atom": 7, "magnetic_order": "antiferromagnetic"}, "notes_on_the_results": {"notes": ["The remaining notes are on the crystal's structure and ground state.", "Without a U, the gap in r²SCAN of a compound with moments on an open d shell can be several times too narrow.", "The ground state leaves out spin–orbit coupling, which is strong on Rh, and can change or remove the moments, and with them the order and any gap."]}, "run_times": {"this_property": ["Our DFT code, r²SCAN single point with Bader charges (16 atoms, 144 k-points, spin-polarised): 85 s on 4 vCPUs (Intel Xeon)."]}}